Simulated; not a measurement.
{"formula": "V2RhIr5", "space_group": "Amm2", "property": "electric field gradients and quadrupole couplings", "method": {"name": "r²SCAN", "program": "dft", "known_error": "These runs use's own PAW data, which differ from the ground state's."}, "notes": ["The gradients are for atoms at rest. Vzz is the tensor's principal value of largest size. A coupling is the size of eQVzz/h, for the isotope's tabulated quadrupole moment Q (Stone, IAEA, INDC(NDS)-0833, 2021). A site's number counts its element's sites in the structure's order.", "Spin–orbit coupling is left out, which can move the gradients at and beside Ir. In our tests it moved some heavy elements' by next to nothing, and Bi's in Bi₂Se₃ by over half."], "caution": "Some of these results are doubtful; see the notes after them.", "values": {"sites": {"V1": {"Vzz_1e21_V_per_m2": -2.14, "asymmetry": 0.5, "isotope": "51V", "quadrupole_coupling_size_MHz": 2.7, "highest_NQR_line_MHz": 0.563}, "V2": {"Vzz_1e21_V_per_m2": -1.31, "asymmetry": 0.66, "isotope": "51V", "quadrupole_coupling_size_MHz": 1.64, "highest_NQR_line_MHz": 0.336}, "Rh": {"Vzz_1e21_V_per_m2": -2.96, "asymmetry": 0.43}, "Ir1": {"Vzz_1e21_V_per_m2": -6.75, "asymmetry": 0.65, "Vzz_axis": "along a", "isotope": "191Ir", "quadrupole_coupling_size_MHz": 133, "highest_NQR_line_MHz": 71.1}, "Ir2": {"Vzz_1e21_V_per_m2": -9.32, "asymmetry": 0.66, "Vzz_axis": "along a", "isotope": "191Ir", "quadrupole_coupling_size_MHz": 184, "highest_NQR_line_MHz": 98.4}, "Ir3": {"Vzz_1e21_V_per_m2": 6.52, "asymmetry": 0.76, "Vzz_axis": "towards a neighbouring V", "isotope": "191Ir", "quadrupole_coupling_size_MHz": 129, "highest_NQR_line_MHz": 70.3}}}, "structure": {"cell": {"a": 4.319, "b": 5.426, "c": 9.364}, "sites": [["V", "2a", 0, 0, 0], ["V", "2b", 0.5, 0, 0.3319], ["Rh", "2a", 0, 0, 0.4984], ["Ir", "2b", 0.5, 0, 0.833], ["Ir", "4d", 0, 0.2482, 0.2493], ["Ir", "4e", 0.5, 0.2499, 0.0817]], "relaxed_in": "r²SCAN", "starting_structure": "a calculated one from the Open Quantum Materials Database"}, "ground_state": {"method": "r²SCAN", "program": "dft", "energy_above_hull_meV_per_atom": 0, "magnetic_order": "none"}, "notes_on_the_results": {"notes": ["By Löwdin's projections in the DFT code, Ir1's d orbitals hold 7.87 electrons, and dxy + dx²−y² − (dxz + dyz)/2 − dz² is 0.00, with z along the axis of Vzz; Ir2's d orbitals hold 7.87 electrons, and dxy + dx²−y² − (dxz + dyz)/2 − dz² is +0.02, with z along the axis of Vzz; Ir3's d orbitals hold 7.88 electrons, and dxy + dx²−y² − (dxz + dyz)/2 − dz² is −0.01, with z along the axis of Vzz. These counts move charge from anions to cations, so they compare only between sites with like neighbours, and to about 0.03 electron. A positive imbalance makes Vzz more positive, but uneven p orbitals, which aren't counted, often outweigh it.", "The gradient at Ir1, Ir2 and Ir3 is less sure than the known error says.", "At V1, V2 and Rh, a coarser mesh of k-points may change the gradient by up to a quarter, or by 0.04 × 10²¹ V/m² where it is small."]}, "run_times": {"this_property": ["r²SCAN single point with electric field gradients (8 atoms, 3,510 k-points): 5.2 min on 4 vCPUs (Intel Xeon).", "r²SCAN single point with electric field gradients on a coarser k-mesh as a check (8 atoms, 1,728 k-points): 1.7 min on 4 vCPUs (Intel Xeon).", "r²SCAN single point (8 atoms, 864 k-points): 60 s on 4 vCPUs (AMD EPYC).", "Together these used 32 vCPU-minutes."]}}